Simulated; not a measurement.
{"formula": "RbPaF6", "space_group": "Cmme", "property": "Seebeck coefficient against doping and temperature", "of": {"carriers": "electrons"}, "method": {"name": "Boltzmann equation at a constant relaxation time, on HSE06's bands with spin–orbit coupling, as our own script fitted them to its levels and r²SCAN's", "program": "The DFT code and BoltzTraP2 26.3.1", "known_error": "In our only tests with gaps over 1 eV in r²SCAN, on three oxides and TiCoSb, whose gaps reach 2.2 eV, it fell short of all 14 measured coefficients, typically by a third."}, "notes": ["BoltzTraP2 interpolated the bands from 68 k-points that symmetry leaves distinct, and misses further points near the edges by about 2 meV.", "Each mass is that of one parabolic band with as many electrons and the same conductivity or Seebeck coefficient.", "While one sign of carrier conducts, the coefficient depends on how the relaxation time changes with energy, and not on its length. The second set of values has scattering in proportion to the density of states, which in doped crystals missed measurements by more, nearly always falling short, and sometimes had the wrong sign.", "Doping only moves the Fermi level in the static crystal's bands, which is crude at 10²¹ per cm³. Phonon drag and polarons are left out, and whether the crystal can be so doped or so heated isn't calculated.", "The remaining notes are on the crystal's structure and ground state.", "Few compounds of Pa have been made, so a missing competing phase is likelier than usual.", "Where empty 5f levels set the gap, that in r²SCAN+rVV10 can be far narrower than a hybrid functional's, and we haven't tested it against measurement.", "With spin–orbit coupling a gap in r²SCAN+rVV10 is usually too narrow, so it needn't be nearer the real one than the gap without."], "caution": "Some of these results are doubtful; see the notes after them.", "values": {"net_doping_per_cm3": [1e+18, 1e+19, 1e+20, 1e+21], "seebeck_coefficient_microvolt_per_K": {"300 K": [-778, -580, -381, -177], "600 K": [-796, -598, -399, -193], "900 K": [-804, -606, -407, -202]}, "seebeck_coefficient_with_scattering_by_density_of_states_microvolt_per_K": {"300 K": [-808, -610, -411, -208], "600 K": [-813, -614, -415, -208], "900 K": [-812, -614, -415, -209]}, "seebeck_coefficient_by_axis_microvolt_per_K": {"a": {"300 K": [-779, -581, -382, -178], "600 K": [-796, -597, -398, -193], "900 K": [-803, -605, -406, -201]}, "b": {"300 K": [-791, -592, -395, -201], "600 K": [-909, -711, -513, -322], "900 K": [-1006, -808, -610, -414]}, "c": {"300 K": [-724, -525, -327, -134], "600 K": [-816, -618, -420, -229], "900 K": [-836, -637, -439, -238]}}, "conductivity_over_relaxation_time_1e18_per_ohm_m_s": {"300 K": [0.0027, 0.027, 0.27, 2.6], "600 K": [0.0022, 0.022, 0.22, 2.1], "900 K": [0.0017, 0.017, 0.17, 1.5]}, "conductivity_over_relaxation_time_by_axis_1e18_per_ohm_m_s": {"a": {"300 K": [0.0081, 0.081, 0.81, 7.8], "600 K": [0.0064, 0.064, 0.64, 6.1], "900 K": [0.0049, 0.049, 0.49, 4.5]}, "b": {"300 K": [2.2e-06, 2.2e-05, 0.00022, 0.0021], "600 K": [2.6e-06, 2.6e-05, 0.00026, 0.0027], "900 K": [4.3e-06, 4.3e-05, 0.00043, 0.0046]}, "c": {"300 K": [0.00015, 0.0015, 0.014, 0.11], "600 K": [0.0001, 0.001, 0.01, 0.097], "900 K": [9.1e-05, 0.00091, 0.0091, 0.088]}}, "fermi_level_above_the_conduction_band_bottom_eV": {"300 K": [-0.19, -0.13, -0.07, -0.01], "600 K": [-0.41, -0.29, -0.17, -0.04], "900 K": [-0.65, -0.47, -0.29, -0.1]}, "conductivity_mass_in_electron_masses": {"300 K": [10, 10, 10, 11], "600 K": [13, 13, 13, 14], "900 K": [17, 17, 17, 18]}, "seebeck_mass_in_electron_masses": {"300 K": [9.1, 9.1, 9.0, 7.9], "600 K": [5.2, 5.2, 5.1, 4.5], "900 K": [3.7, 3.7, 3.7, 3.3]}, "highest_power_factor_over_relaxation_time_1e10_W_per_m_K2_s": {"300 K": 8.3, "600 K": 7.7, "900 K": 6.3}, "doping_at_that_power_factor_per_cm3": {"300 K": 9e+20, "600 K": 9e+20, "900 K": 1e+21}, "seebeck_coefficient_at_that_power_factor_microvolt_per_K": {"300 K": -188, "600 K": -201, "900 K": -202}, "gap_of_these_bands_eV": 6.15}, "structure": {"cell": {"a": 7.912, "b": 10.804, "c": 6.902}, "sites": [["Rb", "4g", 0, 0.25, 0.4826], ["Pa", "4e", 0.25, 0.25, 0], ["F", "8m", 0, 0.1406, 0.0379], ["F", "16o", 0.2239, 0.1341, 0.7552]], "relaxed_in": "r²SCAN+rVV10", "starting_structure": "a calculated one from the Materials Project"}, "ground_state": {"method": "r²SCAN+rVV10", "program": "dft", "energy_above_hull_meV_per_atom": 123, "magnetic_order": "none"}, "notes_on_the_results": {"notes": ["The electrons are so heavy that they may hop rather than move in bands, which the calculation assumes.", "The bands are r²SCAN's, corrected by a fit to HSE06's own levels at 38 k-points. Near the edges the fit misses a point that is left out of it by about 6 meV, on average.", "The bands have a gap of 6.15 eV, against a gap of 4.41 eV in r²SCAN with spin–orbit coupling. HSE06 places f bands only roughly, so these results would be unreliable if the narrow f bands of Pa lay near a band edge, which this calculation doesn't tell.", "Within 0.3 eV of their bottom, the conduction bands have minima at the zone-boundary point k = (0, 1, 0) (one valley). Here k is in the reciprocal axes of the conventional cell. Valleys with a barrier of under 15 meV between them count as one.", "The electrons are so heavy that their band is probably the f band of Pa, so these values are unreliable.", "The values without an axis are for grains of all orientations side by side. It can conduct under 5% as well along b and along c as it does at best, so the coefficient there is of little use.", "The highest power factor is sought among the dopings of 10¹⁷ to 10²¹ per cm³ that give the coefficient the carriers' own sign, and leave the Fermi level within 0.5 eV of the gap. At 900 K it is still rising at one of those limits.", "The remaining notes are on the crystal's structure and ground state.", "The crystal lies 123 meV per atom above another structure of this formula, one from our own calculations in space group Cmme too but with its atoms arranged differently."]}, "run_times": {"this_property": ["r²SCAN single point, 2 runs (16 atoms): 17 s (36 k-points) and 31 s (144 k-points) on 4 vCPUs (AMD EPYC).", "r²SCAN single point with band energies (16 atoms, 36 k-points, bands at 56 k-points): 11 s on 16 vCPUs (AMD EPYC).", "r²SCAN single point with band energies (16 atoms, 36 k-points, bands at 16 k-points): 14 s on 4 vCPUs (AMD EPYC).", "r²SCAN+SOC single point with band energies, 4 runs (16 atoms, 36 k-points): from 9 s (bands at 8 k-points) to 24 s (bands at 68 k-points) on 16 vCPUs (AMD EPYC), summing to 59 s.", "Gaussian-process model of a hybrid's correction to the bands, 3 runs: 1 to 2 s each on 4 vCPUs (AMD EPYC), summing to 5 s.", "HSE06+SOC single point with band energies, 3 runs (16 atoms, 3×3×3 k-mesh, light settings): from 10 min (bands at 12 k-points) to 12 min (bands at 9 k-points) on 32 vCPUs (Intel Xeon), summing to 34 min.", "BoltzTraP2, band interpolation and Boltzmann transport (16 atoms, 27 bands, 68 irreducible k-points): 5 s on 4 vCPUs (AMD EPYC).", "BoltzTraP2, band interpolation and search for valleys (16 atoms, 27 bands, 68 irreducible k-points): 2 s on 4 vCPUs (AMD EPYC).", "Together these used 18 vCPU-hours."]}}